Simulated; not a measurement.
{"formula": "SrCd", "space_group": "Pm-3m", "property": "Bader charges", "method": {"name": "r²SCAN, with Bader's analysis of the density", "program": "our DFT code", "known_error": "In our tests on over 100 crystals, our DFT code's and VASP's mean charges of an element differed by 0.01 e in the median, and by about 0.3 e at most, in perchlorates, where our DFT code's match a calculation with all the electrons."}, "notes": ["A Bader charge is not an oxidation state: in a salt it's usually smaller, and in an alloy it also counts how the atoms share the space.", "Our own script averages the atoms' charges, and gives any maximum of the density on a bond between two like atoms of a non-metal or metalloid to those atoms.", "Electrons between the atoms, as in an electride, count as an atom's unless the density has a maximum there."], "caution": "The crystal's structure or ground state is in some doubt; see the notes after the results.", "values": {"mean_charges_e": {"Sr": 1.26, "Cd": -1.26}, "mean_basin_volumes_Å3": {"Sr": 22.7, "Cd": 43.3}}, "structure": {"cell": {"a": 4.041}, "sites": [["Sr", "1a", 0, 0, 0], ["Cd", "1b", 0.5, 0.5, 0.5]], "relaxed_in": "r²SCAN", "starting_structure": "a measured one from the Crystallography Open Database"}, "ground_state": {"method": "r²SCAN", "program": "our DFT code", "energy_above_hull_meV_per_atom": 0, "magnetic_order": "none"}, "notes_on_the_results": {"notes": ["The remaining notes are on the crystal's structure and ground state.", "Learned potentials relaxed some other structures of this formula and put them higher, and DFT didn't calculate them, so one may still be lower."]}, "run_times": {"this_property": ["Our DFT code, r²SCAN single point with Bader charges (2 atoms, 3,456 k-points): 5 s on 4 vCPUs (AMD EPYC)."]}}